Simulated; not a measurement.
{"step": "cyclo[CHCHCHCHCHCHCHCH]* → cyclo[CCHCHCHCHCHCHCH]* + H*", "face": "η₂-CuAl(001)", "about": "Part of a network of reactions for the thermal atomic layer deposition of CuAl on itself. The slab was cut from the crystal at rev-vdW-DF2's lattice (a = 12.064, b = 4.085, c = 6.914 Å), and is 11.3 Å thick, with its lowest 70% of atoms held and Al and Cu outermost. That cell is monoclinic, with β = 124.9°. In rev-vdW-DF2 it had the lowest surface energy of 43 endings of 6 low-index faces that aren't polar, each in its smallest cell, at chemical potentials midway between those of the film's equilibria with its two neighbouring solids. In rev-vdW-DF2's tests of this slab with Cl, CO and an adatom, a finer k-mesh than the energies' moved an energy of adsorption by up to 0.02 eV (1.6%), a wider cell (where the site was the same) by 0.01 eV (1.1%), and more held layers by 0.05 eV (3.6%), where the percentages are of those energies' mean size. The film is taken to be this form of the crystal, though it may grow in another, or be amorphous.", "method": "Plane-wave PAW DFT in our DFT code. rev-vdW-DF2 made the structures and vibrations, from starts that learned potentials proposed, and r²SCAN+rVV10, optB88-vdW and RPBE are single points on those structures. optB88-vdW is close kin to rev-vdW-DF2, so their agreement shows little, and RPBE has no dispersion, so it binds large fragments too weakly. A star marks what is adsorbed. Each fragment is alone in its cell on a clean face, where a film that grows is crowded and rough. Energies are electronic, with no zero-point energy unless they say so. The slab is Al60Cu55, with its lowest 80 atoms held, in a cell of 1.23 nm² by 30 Å, with a dipole correction. Its k-mesh is 2×2 shifted for structures and 3×3 shifted for energies, which are extrapolated from a Gaussian smearing of 0.2 eV. Each energy had a search for lower electronic states. rev-vdW-DF2's also tested for a magnet, and the other methods have spin only where it found one. Wavenumbers are with the slab held still, so by the reduced mass the stretch of a bond to one of its atoms is too low, by up to about half where that atom is much the lighter. Reactants and products are each at their lowest found, and apart, from runs that aren't among those timed here. Free molecules and solids were relaxed in rev-vdW-DF2 too, in cells and meshes of their own, and each method has one cutoff for them and the slab. Atoms count as bonded within 1.22 times the sum of their covalent radii plus 0.1 Å, and hollows of different stacking aren't told apart.", "search": "The learned potential PET-MAD began 18 scans and 40 guesses with the bonds half made, and refined the lowest, which it also tried at 24 other places. Another learned potential climbed from 32 copies of the lowest tops. DFT tried 4 of the lowest paths, and a lower one may exist. Moves between sites and conformers are taken to be faster than the step. One calculator jumped between all these structures, which is the likely cause of any warning on its trajectory's energy.", "known_errors": ["Against 15 barriers of small molecules on Ru, Rh, Ir and NiAl, derived from measurements (three are those of functionals that match molecular beams, one of them RPBE), the mean absolute error was 0.41 eV (46% of the mean size) in rev-vdW-DF2, 0.50 (55%) in r²SCAN+rVV10, 0.35 (39%) in optB88-vdW and 0.16 (18%) in RPBE. On average rev-vdW-DF2 put the 7 from the gas 0.56 eV (77%) too low, the 5 splittings on the surface 0.29 eV (31%) too low and the 3 recombinations 0.28 eV (22%) too high. In rev-vdW-DF2, 29 differences between them of over 0.2 eV (0.87 on average) were 58% off, and 86% had the right sign. So rev-vdW-DF2 missed our pass mark (0.2 eV and 25%, with differences under 50% off and 85% right in sign). RPBE met it. Trends between faces are barely tested. No measured case had a halogen, a precursor or a large ligand, or was on Mo or a silicide.", "A random 162 steps were searched again on PET-MAD alone, about three times as hard and from another seed. In rev-vdW-DF2 its top was over 0.1 eV lower (about 14% of a typical barrier) in 24, and that much higher in 11. Only 10 of the lower ones were converged saddles that lead to the products, and those were at most 0.5 eV lower.", "As a test of the program alone, VASP made r²SCAN+rVV10 single points on the same structures for 1099 steps of smaller fragments without spin. Its barriers differed from our DFT code's by a mean 0.004 eV (0.6% of their mean size), and by at most 0.03."], "outcome": "The top is a saddle that was converged on DFT's forces, with a negative curvature along its mode. DFT relaxations from its two sides gave the structures before and after it. Those could stop at 0.05 eV/Å, so either may be a shelf and no true minimum.", "top_above_the_reactants_eV": {"rev-vdW-DF2": 1.84, "r²SCAN+rVV10": 2.02, "optB88-vdW": 1.87, "RPBE": 1.85, "range": "0.18 eV, 9% of their mean size (0.18 eV without RPBE)"}, "top_above_the_free_molecule_eV": {"rev-vdW-DF2": -0.69, "r²SCAN+rVV10": -0.7, "optB88-vdW": -0.72, "RPBE": 0.67, "range": "1.39 eV, 200% of their mean size (0.03 eV without RPBE)", "signs": "differ, but only by RPBE's"}, "reaction_energy_eV": {"rev-vdW-DF2": 0.71, "r²SCAN+rVV10": 0.94, "optB88-vdW": 0.59, "RPBE": 0.7, "range": "0.35 eV, 48% of their mean size (0.35 eV without RPBE)", "signs": "agree"}, "rates": {"about": "By transition-state theory, at kT/h over the highest in free energy of the top and the two sides, with no tunnelling, diffusion or count of equivalent paths. Where two fragments meet, a constant is per site, and is to be multiplied by both coverages. The adsorbate's atoms vibrate harmonically on a rigid slab, with imaginary modes and those under 50 cm⁻¹ raised to that, which understates the entropy of what is loosely bound.", "°C": [200, 300, 400], "forward": {"rev-vdW-DF2_zero_point_change_to_the_top_eV": -0.23, "rev-vdW-DF2_prefactor_over_the_top_at_300_°C_per_s": "1.3e+13", "log10_rate_constant_per_s": {"rev-vdW-DF2": [-4.1, -1.0, 1.2], "r²SCAN+rVV10": [-6.0, -2.6, -0.2], "optB88-vdW": [-4.4, -1.3, 0.9], "RPBE": [-4.2, -1.1, 1.1], "range": [1.9, 1.6, 1.4], "range_without_RPBE": [1.9, 1.6, 1.4]}}, "backward": {"rev-vdW-DF2_zero_point_change_to_the_top_eV": -0.06, "rev-vdW-DF2_prefactor_over_the_top_at_300_°C_per_s": "9.0e+12", "log10_rate_constant_per_s": {"rev-vdW-DF2": [1.6, 3.6, 5.0], "r²SCAN+rVV10": [2.2, 4.1, 5.4], "optB88-vdW": [-0.1, 2.2, 3.9], "RPBE": [1.3, 3.4, 4.8], "range": [2.3, 1.9, 1.5], "range_without_RPBE": [2.3, 1.9, 1.5]}}, "from_the_gas": {"about": "Of an ideal gas that is trapped at every collision, and then either leaves or takes this step, on 15 sites a nm².", "collisions_per_site_and_s_at_10_Pa": [7900.0, 7200.0, 6600.0], "log10_chance_per_collision": {"rev-vdW-DF2": [0.0, 0.0, 0.0], "r²SCAN+rVV10": [0.0, 0.0, 0.0], "optB88-vdW": [0.0, 0.0, 0.0], "RPBE": [-10.5, -9.4, -8.5], "range": [10.5, 9.4, 8.5], "range_without_RPBE": [0.0, 0.0, 0.0]}}}, "in_rev-vdW-DF2": {"apart": {"cyclo[CHCHCHCHCHCHCHCH]*": "C to 1 Al (×4)", "cyclo[CCHCHCHCHCHCHCH]*": "C to 1 Al (×5)", "H*": "H to 1 Al"}, "along_the_path": {"before": {"eV_against_the_top_on_the_structures_mesh": -0.31, "parting_C1–H2_Å": 1.15, "bonded": "C to 1 Al (×3); H to 1 Al"}, "top": {"eV_against_the_top_on_the_structures_mesh": 0.0, "parting_C1–H2_Å": 1.5, "bonded": "C to 1 Al (×3)"}, "after": {"eV_against_the_top_on_the_structures_mesh": -0.46, "parting_C1–H2_Å": 2.28, "bonded": "C to 1 Al (×5); H to 2 Cu"}}, "at_the_top": {"bonds_to_the_slab_Å": {"C1–Al(s)": [2.05], "C3–Al(s)": [2.31], "C15–Al(s)": [2.3]}, "own_bonds_Å": {"C1–C3": 1.45, "C3–C5": 1.42, "C5–C7": 1.41, "C7–C9": 1.4, "C9–C11": 1.4, "C11–C13": 1.41, "C1–C15": 1.45, "C13–C15": 1.42}, "bader_charge_e": -1.76, "bader_charges_e": {"C1": -0.67, "C3": -0.32, "C5": -0.11, "C7": -0.04, "C9": -0.03, "C11": -0.04, "C13": -0.11, "C15": -0.32}, "work_function_eV": {"clean": 4.09, "with_it": 4.24}, "largest_move_of_a_slab_atom_Å": 0.38, "wavenumbers_cm-1": "1114i 59 76 99 130 136 219 253 267 326 342 421 466 586 688 698 704 749 756 783 801 821 877 893 900 910 922 944 954 1159 1176 1301 1311 1318 1390 1398 1431 1446 1464 1522 1528 2957 2960 3004 3005 3021 3039 3050", "structure_Å": "C1 0.00 0.00 1.62; H2 0.49 0.82 0.46; C3 1.34 -0.33 2.07; H4 1.57 -1.40 1.99; C5 2.38 0.40 2.69; H6 3.27 -0.21 2.87; C7 2.55 1.74 3.11; H8 3.57 1.95 3.43; C9 1.70 2.84 3.23; H10 2.23 3.74 3.57; C11 0.32 3.06 3.11; H12 0.02 4.07 3.43; C13 -0.77 2.28 2.70; H14 -1.74 2.78 2.87; C15 -0.93 1.02 2.07; H16 -1.98 0.71 1.99; Al(s) -0.79 -1.32 0.27; Al(s) 2.50 0.16 0.14; Al(s) -1.07 2.27 0.13"}}, "notes": ["No barrier was sought between the gas and its adsorbed state."], "run_times": ["a search for a fragment's poses with the learned potential PET-MAD (131 atoms): 1,003 s on 16 vCPUs (AMD EPYC).", "a search for a step's saddles with the learned potential PET-MAD (131 atoms): 1,933 s on 16 vCPUs (AMD EPYC).", "rev-vdW-DF2 search for a saddle and its ends in our DFT code, with the learned potential PET-MAD choosing the steps, 2 runs (131 atoms): 583 to 1,940 s each on 16 vCPUs (AMD EPYC, Intel Xeon).", "rev-vdW-DF2 relaxation of a slab in our DFT code (115 atoms): 109 s on 16 vCPUs (Intel Xeon).", "rev-vdW-DF2 single point on a slab in our DFT code, with a search for lower electronic states, 3 runs (115 to 131 atoms): 36 to 521 s each on 16 vCPUs (AMD EPYC).", "r²SCAN+rVV10 single point on a slab in our DFT code, with a search for lower electronic states, 2 runs (115 to 131 atoms): 228 to 266 s each on 16 vCPUs (AMD EPYC).", "optB88-vdW single point on a slab in our DFT code, with a search for lower electronic states, 2 runs (115 to 131 atoms): 89 to 135 s each on 16 vCPUs (AMD EPYC, Intel Xeon).", "RPBE single point on a slab in our DFT code, with a search for lower electronic states, 2 runs (115 to 131 atoms): 64 to 85 s each on 16 vCPUs (AMD EPYC).", "searches for saddles and their ends with a learned potential, and not DFT (131 atoms): 22 s on one shared H100.", "rev-vdW-DF2 force constants of an adsorbate by finite differences in our DFT code, 3 runs (131 atoms): 784 to 1,108 s each on 16 vCPUs (AMD EPYC)."]}